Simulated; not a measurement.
{"formula": "Sr2SnIrO6", "space_group": "P2_1/c", "property": "electric field gradients and quadrupole couplings", "method": {"name": "r²SCAN", "program": "dft", "known_error": "These runs use the DFT code's usual PAW data, as the ground state did."}, "notes": ["The gradients are for atoms at rest. Vzz is the tensor's principal value of largest size. A coupling is the size of eQVzz/h, for the isotope's tabulated quadrupole moment Q (Stone, IAEA, INDC(NDS)-0833, 2021). A site's number counts its element's sites in the structure's order.", "Spin–orbit coupling is left out, which can move the gradients at and beside Sn and Ir. In our tests it moved some heavy elements' by next to nothing, and Bi's in Bi₂Se₃ by over half.", "The gradients are those of the magnetic state, whose order, uneven filling of the orbitals or slight distortion can give a site a gradient or an asymmetry that the structure's symmetry forbids. Where it makes a site's atoms differ, the largest is given. An NQR line leaves out the hyperfine field of that order, which would split it.", "The gradient at Ir depends on how its open d shell is filled, which spin–orbit coupling, left out here, can change. In our tests on four salts of Fe with nearly degenerate d orbitals, the splittings were mostly 1.6 to 3 times too large.", "The remaining notes are on the crystal's structure and ground state.", "The magnetic orders were compared without spin–orbit coupling, which is strong on Ir, and can change which is lowest.", "r²SCAN can choose the wrong magnetic order, or give one to a crystal that really has none."], "caution": "Some of these results are doubtful; see the notes after them.", "values": {"sites": {"Sr": {"Vzz_1e21_V_per_m2": 4.99, "asymmetry": 0.85, "isotope": "87Sr", "quadrupole_coupling_size_MHz": 36.8, "highest_NQR_line_MHz": 5.76}, "Sn": {"Vzz_1e21_V_per_m2": -4.54, "asymmetry": 0.31}, "Ir": {"Vzz_1e21_V_per_m2": -28.3, "asymmetry": 0.33, "Vzz_axis": "at 77° to its shortest bond (to O)", "isotope": "191Ir", "quadrupole_coupling_size_MHz": 559, "highest_NQR_line_MHz": 285}, "O1": {"Vzz_1e21_V_per_m2": 11.3, "asymmetry": 0.22, "isotope": "17O", "quadrupole_coupling_size_MHz": 7.01, "highest_NQR_line_MHz": 2.08}, "O2": {"Vzz_1e21_V_per_m2": 11.5, "asymmetry": 0.29, "isotope": "17O", "quadrupole_coupling_size_MHz": 7.11, "highest_NQR_line_MHz": 2.1}, "O3": {"Vzz_1e21_V_per_m2": 12.5, "asymmetry": 0.04, "isotope": "17O", "quadrupole_coupling_size_MHz": 7.73, "highest_NQR_line_MHz": 2.32}}}, "structure": {"cell": {"a": 5.648, "b": 5.691, "c": 9.754, "beta": 125.1}, "sites": [["Sr", "4e", 0.2568, 0.0312, 0.7506], ["Sn", "2a", 0, 0, 0], ["Ir", "2d", 0.5, 0, 0.5], ["O", "4e", 0.1877, 0.016, 0.2542], ["O", "4e", 0.2493, 0.7089, 0.033], ["O", "4e", 0.3231, 0.2111, 0.036]], "relaxed_in": "r²SCAN", "starting_structure": "a calculated one from the Alexandria database"}, "ground_state": {"method": "r²SCAN", "program": "dft", "energy_above_hull_meV_per_atom": 56, "magnetic_order": "antiferromagnetic"}, "notes_on_the_results": {"notes": ["By Löwdin's projections in the DFT code, Ir's d orbitals hold 7.00 electrons, and dxy + dx²−y² − (dxz + dyz)/2 − dz² is −0.46, with z along the axis of Vzz. These counts move charge from anions to cations, so they compare only between sites with like neighbours, and to about 0.03 electron. A positive imbalance makes Vzz more positive, but uneven p orbitals, which aren't counted, often outweigh it.", "The gradient at Ir is less sure than the known error says.", "Where the asymmetry is near 1, Vzz's sign and axis say little.", "The remaining notes are on the crystal's structure and ground state.", "Without a U, the gap in r²SCAN of a compound with moments on an open d shell can be several times too narrow.", "We don't give the band gap with spin–orbit coupling, which is in doubt."]}, "run_times": {"this_property": ["r²SCAN single point with electric field gradients (40 atoms, 80 k-points, spin-polarised): 40 s on 16 vCPUs (Intel Xeon).", "r²SCAN single point (40 atoms, 80 k-points, spin-polarised): 64 s on 16 vCPUs (AMD EPYC).", "Together these used 28 vCPU-minutes."]}}